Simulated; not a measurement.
{"formula": "Al2MoO6", "space_group": "P4_2/mnm", "property": "point defect", "of": {"defect": "Si on Al's site"}, "method": {"name": "HSE06 supercell at one k-point, with the atoms held where r²SCAN left them after a search in PBEsol, and corrected for its size", "program": "VASP 6.6.1, with our DFT code for the band gap and the permittivities, and pydefect 0.10.1 for the correction"}, "notes": ["Charges from +1 to −1 were calculated, in a supercell of 90 atoms whose images lie 9.7 Å apart. There, at one mean-value k-point, away from Γ, VASP relaxed ten defect structures with PBEsol, and then, with r²SCAN, the best at each charge that the defect held. A relaxation stops, often at its first step in the second functional, once it is predicted to gain under 4 meV more in the first or 8 meV in the second, and that gain is counted. One that runs out of steps may have up to 50 meV left. The size correction (after Kumagai and Oba) uses a static permittivity of 25.", "Only the nearest neighbours are listed, so longer bonds may be left out.", "The remaining notes are on the crystal's structure and ground state.", "The gap in r²SCAN is typically 20 to 30% too narrow, by our tests."], "caution": "Some of these results are doubtful; see the notes after them.", "values": {"host_band_gap_eV": 2.21, "stable_charges": [1, 0], "further_charges_may_be_stable": true, "transition_levels": [{"charges": "+1/0", "above_valence_band_eV": 1.63, "below_conduction_band_eV": 0.58}]}, "structure": {"cell": {"a": 4.487, "c": 8.572}, "sites": [["Al", "4e", 0, 0, 0.336], ["Mo", "2a", 0, 0, 0], ["O", "4f", 0.305, 0.305, 0], ["O", "8j", 0.3019, 0.3019, 0.3338]], "relaxed_in": "r²SCAN", "starting_structure": "a calculated one from the Alexandria database"}, "ground_state": {"method": "r²SCAN", "program": "our DFT code", "energy_above_hull_meV_per_atom": 60, "magnetic_order": "none"}, "notes_on_the_results": {"notes": ["VASP then ran HSE06 on three of the defect's structures and on the perfect cell, with the atoms held. Those are the states that were stable in r²SCAN or might become so, and the hybrid hasn't tested any other charge. The valence-band top is the perfect cell's highest level, moved by r²SCAN's step from its k-point to the true top, and the gap of 2.2 eV is HSE06's by our DFT code.", "As the Fermi level rises through the gap, the defect's charge goes from +1 to 0. (+1/0) lies 1.63 eV above the valence-band top and 0.58 eV below the conduction-band bottom. No negative state was found to be stable in the gap (but no starting structure put a second electron into the first one's distortion).", "Counting from the valence-band top, the study from r²SCAN's energies, in the same gap, has (+1/0) at 1.51 eV. That study's energy at a charge of 0 isn't plain r²SCAN's, whose self-interaction tends to spread a carrier. The trapped electron's energy is taken from its orbital, as calculated in the same structure without that carrier.", "At a charge of +1, it has 6 O at 1.77 to 1.85 Å, where Al had 6 O at 1.87 to 1.92 Å. At a charge of 0, with one unpaired electron and 88% of the atoms' spin on one Mo, it has 6 O at 1.77 to 1.86 Å, where Al had 6 O at 1.87 to 1.92 Å.", "With self-interaction taken out, the study in r²SCAN traps an electron 0.70 eV from the conduction-band bottom, at a charge of 0. Methods can differ by half an eV or more on such a carrier, even on one structure.", "At a charge of −1 the extra electrons spread widely from each of the search's usual starting structures that settled in PBEsol, whose conduction band lies too low. So four distorted starting structures were relaxed again at a k-point where that band lies 0.28 eV higher. None gave a settled structure with those electrons localised in the gap. A DX centre isn't ruled out."], "on_the_method": {"known_error": "Twenty donors' levels were 0.13 eV from measured ones on average, but the eight deeper than 0.1 eV were 0.3 off and the worst 1.2."}}, "run_times": {"this_property": ["Our DFT code, r²SCAN single point (18 atoms, 75 k-points): 9 s on 4 vCPUs (AMD EPYC).", "Our DFT code, HSE06 single point (18 atoms, 108 k-points): 31 s on 16 vCPUs (AMD EPYC).", "Our DFT code, r²SCAN single point with band energies (18 atoms, 128 k-points, bands at 4 k-points): 13 s on 4 vCPUs (Intel Xeon Platinum 8375C).", "Our DFT code, r²SCAN DFPT Γ-point phonons, permittivity and Born charges with their ground state (18 atoms, 128 k-points, further k-points of its own for the field's response): 5 s on one H100 GPU.", "pydefect, finite-size charge corrections, 17 runs: 2 to 4 s each on 4 vCPUs, summing to 44 s.", "Its runs, timed or not, include those on the perfect crystal, and the semilocal search for the defect's structures."]}}